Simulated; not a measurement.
{"formula": "Sc2InPuO8", "space_group": "Cmmm", "property": "Bader charges", "method": {"name": "r²SCAN+U (U = 1 eV on Pu), with Bader's analysis of the density", "program": "our DFT code", "known_error": "In our tests on over 100 crystals, our DFT code's and VASP's mean charges of an element differed by 0.01 e in the median, and by about 0.3 e at most, in perchlorates, where our DFT code's match a calculation with all the electrons."}, "notes": ["Sites are numbered by element in the order of the structure's list, and are given only where an element's atoms differ by 0.05 e or more.", "A Bader charge is not an oxidation state: in a salt it's usually smaller, and in an alloy it also counts how the atoms share the space.", "Our own script averages the atoms' charges, and gives any maximum of the density on a bond between two like atoms of a non-metal or metalloid to those atoms.", "The values leave out spin–orbit coupling.", "The remaining notes are on the crystal's structure and ground state.", "With spin–orbit coupling a gap in r²SCAN+U is usually too narrow, so it needn't be nearer the real one than the gap without.", "r²SCAN+U can choose the wrong magnetic order, or give one to a crystal that really has none."], "caution": "The crystal's structure or ground state is in some doubt; see the notes after the results.", "structure": {"cell": {"a": 6.702, "b": 6.941, "c": 6.574}, "sites": [["Sc", "4k", 0, 0, 0.2361], ["In", "2b", 0.5, 0, 0], ["Pu", "2c", 0.5, 0, 0.5], ["O", "4g", 0.1932, 0, 0], ["O", "4h", 0.2054, 0, 0.5], ["O", "8n", 0, 0.3047, 0.2722]], "relaxed_in": "r²SCAN+U (U = 1 eV on Pu)", "starting_structure": "a calculated one from the Alexandria database"}, "values": {"mean_charges_e": {"Sc": 2.13, "In": 2.01, "Pu": 2.8, "O": -1.14}, "charges_of_unlike_sites_e": {"O1": -1.29, "O2": -1.08, "O3": -1.09}, "mean_basin_volumes_Å3": {"Sc": 8.6, "In": 11.9, "Pu": 12.9, "O": 13.9}}, "ground_state": {"method": "r²SCAN+U", "program": "our DFT code", "energy_above_hull_meV_per_atom": 123, "magnetic_order": "antiferromagnetic"}, "notes_on_the_results": {"notes": ["The remaining notes are on the crystal's structure and ground state.", "The ground state's moments on plutonium are the spins alone, without the orbital moments that spin–orbit coupling brings. The real moments on plutonium, and their order, may be quite different, or they may vanish."]}, "run_times": {"this_property": ["Our DFT code, r²SCAN+U single point with Bader charges (24 atoms, 128 k-points, spin-polarised): 45 s on 16 vCPUs (Intel Xeon)."]}}